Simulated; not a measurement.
{"formula": "Na2Ni3(PO4)2(OH)2", "space_group": "C2/m", "property": "magnetic ordering temperature, exchange couplings and magnons", "method": {"name": "r²SCAN+U (U = 2.4 eV on Ni) fit to collinear orders' energies, with a classical Monte Carlo", "program": "The DFT code and UppASD 6.0.2", "known_error": "On oxides and fluorides with a U it was mostly too low, and came within a quarter of the measured ordering temperature for 7 of 9 in our first test but only 1 of 11 in a second, where it gave 0.1 to 2 times the measured one, and it was far too high for a ferromagnetic iodide."}, "notes": ["The couplings are from the energies of collinear orders, with the relaxed crystal held. 21 runs were made, in cells of up to 38 atoms. The k-meshes have 24 to 48 points.", "The Curie–Weiss temperature is much rougher than an ordering temperature, and can have the wrong sign where couplings compete.", "A coupling's neighbours are the number of such pairs that an atom of its first site has, on average.", "With the same couplings, quantum spins S would have mean-field and Curie–Weiss temperatures (S + 1)/S times as large as these classical ones.", "With a U the couplings and magnons may still be too strong. Classical spins order too low, which can hide that in the temperature.", "An element's sites are numbered as they come in the structure.", "The remaining notes are on the crystal's structure and ground state.", "In our tests on oxides of divalent Mn or Ni, the gap in r²SCAN with a U was mostly too narrow, by up to 1.8 eV.", "r²SCAN+U can choose the wrong magnetic order, or give one to a crystal that really has none."], "caution": "Some of these results are doubtful; see the notes after them.", "structure": {"cell": {"a": 14.238, "b": 5.679, "c": 4.941, "beta": 104.07}, "sites": [["Na", "4i", 0.2325, 0, 0.2863], ["Ni", "2a", 0, 0, 0], ["Ni", "4h", 0, 0.2677, 0.5], ["H", "4i", 0.1426, 0, 0.7534], ["P", "4i", 0.3742, 0, 0.9032], ["O", "4i", 0.0722, 0, 0.7113], ["O", "4i", 0.2639, 0, 0.8059], ["O", "4i", 0.4046, 0, 0.2277], ["O", "8j", 0.0881, 0.2749, 0.2173]], "relaxed_in": "r²SCAN+U (U = 2.4 eV on Ni)", "starting_structure": "a calculated one from the Materials Project"}, "values": {"neel_temperature_K": 20, "mean_field_temperature_K": 42, "curie_weiss_temperature_K": 18, "model_keeps_the_order": true, "magnon_bandwidth_meV": 20, "fastest_magnon_speed_km_per_s": 2.4, "mean_spins_with_what_they_induce_μB": {"Ni1": 2.0, "Ni2": 2.0}, "chief_couplings": [{"pair": "Ni2–Ni2", "distance_Å": 2.64, "neighbours": 1, "spins": "opposed", "J_meV": 0.32}, {"pair": "Ni2–Ni2", "distance_Å": 3.04, "neighbours": 1, "spins": "parallel", "J_meV": 0.3}, {"pair": "Ni2–Ni2", "distance_Å": 4.94, "neighbours": 2, "spins": "parallel", "J_meV": 0.12}, {"pair": "Ni2–Ni2", "distance_Å": 5.6, "neighbours": 2, "spins": "opposed", "J_meV": -1.42}, {"pair": "Ni2–Ni2", "distance_Å": 5.68, "neighbours": 2, "spins": "opposed", "J_meV": -0.17}, {"pair": "Ni2–Ni2", "distance_Å": 5.8, "neighbours": 2, "spins": "parallel", "J_meV": -0.21}, {"pair": "Ni2–Ni2", "distance_Å": 7.12, "neighbours": 2, "spins": "half opposed", "J_meV": -0.02}, {"pair": "Ni1–Ni2", "distance_Å": 2.9, "neighbours": 4, "spins": "parallel", "J_meV": 2.79}, {"pair": "Ni1–Ni2", "distance_Å": 4.84, "neighbours": 4, "spins": "opposed", "J_meV": 0.03}, {"pair": "Ni1–Ni2", "distance_Å": 7.07, "neighbours": 4, "spins": "half opposed", "J_meV": -0.04}, {"pair": "Ni1–Ni1", "distance_Å": 5.68, "neighbours": 2, "spins": "opposed", "J_meV": -1.51}]}, "measured": ["Measured: Néel temperature 33.4 K."], "ground_state": {"method": "r²SCAN+U", "program": "dft", "energy_above_hull_meV_per_atom": 0, "magnetic_order": "antiferromagnetic"}, "notes_on_the_results": {"notes": ["They are fitted to E = −Σ J e·e over pairs of unit vectors, so a positive J favours parallel spins. There are 12 couplings, out to 7.1 Å, which take in those of longer bonds. Of the couplings, 1 is too small to tell from none, and taken as none. The fit misses the energies by 0.01 meV per spin, where those energies span 10 meV per spin.", "All of one atom's couplings add up to: Ni1 +14.1, Ni2 +8.49 meV. In such a sum each counts as positive where it favours this order. In the model, parallel spins lie 2.9 meV per spin above this order, with the structure held.", "This order isn't quite stable in the model, but cooling it in UppASD finds nothing that is lower by a thousandth of its energy.", "In one direction its order has next to no stiffness, since its layers or chains are hardly coupled or since couplings cancel, and a lone layer or chain of such spins never quite orders. So the Monte Carlo's figure is only an estimate: the temperature at which the order spreads across the finite sample that was simulated, or across one of its layers. Whether and where the real crystal orders would depend on its anisotropy and on quantum fluctuations, which are left out.", "The magnons are from linear spin-wave theory without anisotropy. The long waves' speed in the slowest direction couldn't be settled."]}, "run_times": {"this_property": ["r²SCAN+U single point, 19 runs (38 atoms, spin-polarised): from 11 s (30 k-points) to 25 s (24 k-points) on 16 vCPUs (AMD EPYC), summing to 5.4 min.", "r²SCAN+U single point, 2 runs (19 atoms, 48 k-points, spin-polarised): 15 to 18 s each on 4 vCPUs (AMD EPYC).", "UppASD, classical Heisenberg Monte Carlo temperature scan with the model's ground state and spin waves (6 spins and 50 couplings per cell, supercells of some thousands of spins): 45 s on 16 vCPUs (AMD EPYC).", "Together these used 1.7 vCPU-hours."]}}